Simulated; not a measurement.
{"formula": "Sc4SnC2Bi", "space_group": "P-6m2", "property": "Bader charges", "method": {"name": "r²SCAN, with Bader's analysis of the density", "program": "our DFT code", "known_error": "In our tests on over 100 crystals, our DFT code's and VASP's mean charges of an element differed by 0.01 e in the median, and by about 0.3 e at most, in perchlorates, where our DFT code's match a calculation with all the electrons."}, "notes": ["A Bader charge is not an oxidation state: in a salt it's usually smaller, and in an alloy it also counts how the atoms share the space.", "Our own script averages the atoms' charges, and gives any maximum of the density on a bond between two like atoms of a non-metal or metalloid to those atoms.", "Electrons between the atoms, as in an electride, count as an atom's unless the density has a maximum there.", "The values leave out spin–orbit coupling."], "values": {"mean_charges_e": {"Sc": 1.64, "Sn": -1.09, "C": -2.27, "Bi": -0.91}, "mean_basin_volumes_Å3": {"Sc": 11.0, "Sn": 33.4, "C": 18.7, "Bi": 33.7}}, "structure": {"cell": {"a": 3.412, "c": 14.706}, "sites": [["Sc", "2g", 0, 0, 0.3287], ["Sc", "2h", "1/3", "2/3", 0.1664], ["Sn", "1a", 0, 0, 0], ["C", "2i", "2/3", "1/3", 0.2506], ["Bi", "1d", "1/3", "2/3", 0.5]], "relaxed_in": "r²SCAN", "starting_structure": "a calculated one from the Open Quantum Materials Database"}, "ground_state": {"method": "r²SCAN", "program": "our DFT code", "energy_above_hull_meV_per_atom": 0, "magnetic_order": "none"}, "run_times": {"this_property": ["Our DFT code, r²SCAN single point with Bader charges (8 atoms, 900 k-points): 25 s on 4 vCPUs (AMD EPYC)."]}}